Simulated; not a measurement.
{"formula": "ZnPtSbO6", "space_group": "P-31c", "property": "magnetocrystalline anisotropy and orbital moments", "method": {"name": "r²SCAN with spin–orbit coupling, by second variation with a local stand-in for r²SCAN's exchange–correlation kernel in the spins' response", "program": "dft", "known_error": "On 20 ferromagnetic metals in our tests, given their measured structures and orders, it had the measured easy direction for 15 and the anisotropy constant within a factor of two for 10, but another order can reverse its sign."}, "notes": ["These values belong to the calculated collinear order, which may well not be the real one, and another order would have others.", "The finest k-mesh has 1,960 points, with 118 empty bands and a smearing of 0.1 eV.", "The remaining notes are on the crystal's structure and ground state.", "Without a U, r²SCAN can turn an insulating oxide or halide with moments into a metal.", "r²SCAN can give a metal moments that are too large, or that the real one lacks, and can choose the wrong order."], "caution": "The crystal's structure or ground state is in some doubt; see the notes after the results.", "structure": {"cell": {"a": 5.179, "c": 8.751}, "sites": [["Zn", "2b", 0, 0, 0], ["Pt", "2c", "1/3", "2/3", 0.25], ["Sb", "2d", "2/3", "1/3", 0.25], ["O", "12i", 0.0022, 0.3493, 0.1299]], "relaxed_in": "r²SCAN", "starting_structure": "a calculated one from the Alexandria database"}, "values": {"anisotropy_constant_MJ_per_m3": null}, "ground_state": {"method": "r²SCAN", "program": "dft", "energy_above_hull_meV_per_atom": 104, "magnetic_order": "ferromagnetic"}, "notes_on_the_results": {"notes": ["None of the figures below is given as a value, since it is an oxide or a halide that comes out as a metal, which is often false and then spoils the anisotropy.", "Spin–orbit coupling is added to the collinear state by second variation. In r²SCAN the spin moments within atomic spheres are Pt 0.23, O 0.11 μB. The net spin moment gives μ₀M = 0.11 T.", "The spins come out lying in the plane at right angles to c. Along c they cost 5.01 meV per magnetic atom more, so K = −7.90 MJ/m³, to within about 0.70 from the k-points and their smearing.", "Orbital moments within atomic spheres, in second variation, with the spins along c and then along [1 −1 0], and positive where parallel to the atom's spin: Pt 0.013 and 0.125; O 0.003 and 0.007 μB.", "The remaining notes are on the crystal's structure and ground state.", "The Pt ions lie on a symmetry axis and, by a rough count from the net moment, may have their d level partly filled. Uniform strains that split it led to no clearly lower state, but no run started from a Jahn–Teller distortion that alternates from ion to ion. So r²SCAN could have missed a gap that needs such a distortion, or an order of the orbitals or charges.", "Spin–orbit coupling takes the ground state's density of states at the Fermi level from 0.34 to 0.55 per eV per atom. So large a change may come from a sharp peak, and is then unreliable.", "Spin–orbit coupling takes the ground state's largest spin moment from 0.24 to 0.13 μB."]}, "run_times": {"this_property": ["r²SCAN single point with force-theorem magnetic anisotropy, 2 runs (18 atoms, 245 k-points, spin-polarised): 38 s and 92 s (1,960-point k-mesh for the non-self-consistent bands) on 16 vCPUs (AMD EPYC).", "pymatgen, Ewald sums of magnetic dipoles: 1 s on 4 vCPUs (AMD EPYC).", "Together these used 35 vCPU-minutes."]}}